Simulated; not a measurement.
{"formula": "C12H28Cd3N30O2", "space_group": "C2", "property": "Bader charges", "method": {"name": "r²SCAN+rVV10, with Bader's analysis of the density", "program": "our DFT code", "known_error": "In our tests on over 100 crystals, our DFT code's and VASP's mean charges of an element differed by 0.01 e in the median, and by about 0.3 e at most, in perchlorates, where our DFT code's match a calculation with all the electrons."}, "notes": ["Sites are numbered by element in the order of the structure's list, and are given only where an element's atoms differ by 0.05 e or more.", "A Bader charge is not an oxidation state: in a salt it's usually smaller, and in an alloy it also counts how the atoms share the space.", "Our own script averages the atoms' charges, and gives any maximum of the density on a bond between two like atoms of a non-metal or metalloid to those atoms.", "The remaining notes are on the crystal's structure and ground state.", "The gap in r²SCAN+rVV10 is typically 20 to 30% too narrow, by our tests."], "caution": "The crystal's structure or ground state is in some doubt; see the notes after the results.", "structure": {"cell": {"a": 12.644, "b": 14.845, "c": 8.001, "beta": 116.65}, "sites": [["Cd", "2a", 0, -0.0173, 0], ["Cd", "4c", 0.0061, 0.409, 0.2604], ["C", "4c", 0.0116, 0.1949, 0.1397], ["C", "4c", 0.0076, 0.6279, 0.6367], ["C", "4c", 0.242, 0.5249, 0.2928], ["C", "4c", 0.2523, 0.5029, 0.0413], ["C", "4c", 0.2339, 0.2855, 0.8029], ["C", "4c", 0.2642, 0.3174, 0.5723], ["O", "4c", -0.0058, 0.9199, 0.2488], ["N", "2a", 0, 0.1376, 0], ["N", "2b", 0, 0.6853, 0.5], ["N", "4c", 0.0084, 0.2803, 0.0918], ["N", "4c", 0.0044, 0.5416, 0.59], ["N", "4c", 0.0241, 0.1661, 0.3119], ["N", "4c", 0.0198, 0.6567, 0.8083], ["N", "4c", 0.1428, 0.4816, 0.18], ["N", "4c", 0.1505, 0.4677, 0.0142], ["N", "4c", 0.1383, 0.3316, 0.6856], ["N", "4c", 0.1595, 0.3531, 0.5324], ["N", "4c", 0.1845, 0.7748, 0.2616], ["N", "4c", 0.1841, 0.0383, 0.7863], ["N", "4c", 0.2078, 0.0043, 0.0981], ["N", "4c", 0.2524, 0.7508, 0.0308], ["N", "4c", 0.1766, 0.831, 0.5357], ["N", "4c", 0.2321, 0.0479, 0.5282], ["H", "4c", -0.0438, 0.123, 0.2948], ["H", "4c", 0.0218, 0.2208, 0.3866], ["H", "4c", -0.0436, 0.7031, 0.7981], ["H", "4c", 0.0182, 0.6029, 0.8851], ["H", "4c", 0.0537, 0.9607, 0.7166], ["H", "4c", 0.063, 0.8988, 0.3643], ["H", "4c", 0.1244, 0.7786, 0.5376], ["H", "4c", 0.1695, 0.0968, 0.4682], ["H", "4c", 0.1691, 0.7293, 0.9432], ["H", "4c", 0.1949, 0.5532, 0.4926], ["H", "4c", 0.2108, 0.0689, 0.1433], ["H", "4c", 0.2371, 0.4659, 0.791], ["H", "4c", 0.2012, 0.2822, 0.0268], ["H", "4c", 0.2702, 0.3559, 0.3358]], "relaxed_in": "r²SCAN+rVV10", "starting_structure": "a measured one from the Crystallography Open Database"}, "values": {"mean_charges_e": {"Cd": 1.31, "C": 1.55, "O": -1.24, "N": -1.11, "H": 0.47}, "charges_of_unlike_sites_e": {"C1": 1.55, "C2": 1.52, "C3": 1.57, "C4": 1.51, "C5": 1.57, "C6": 1.55, "N1": -1.33, "N2": -1.29, "N3": -0.87, "N4": -0.88, "N5": -1.23, "N6": -1.24, "N7": -0.86, "N8": -0.87, "N9": -0.88, "N10": -0.89, "N11": -1.28, "N12": -1.29, "N13": -1.18, "N14": -1.28, "N15": -1.26, "N16": -1.28, "H1": 0.47, "H2": 0.42, "H3": 0.49, "H4": 0.41, "H5": 0.61, "H6": 0.63, "H7": 0.47, "H8": 0.48, "H9": 0.48, "H10": 0.43, "H11": 0.42, "H12": 0.45, "H13": 0.42, "H14": 0.42}, "mean_basin_volumes_Å3": {"Cd": 15.6, "C": 5.4, "O": 19.2, "N": 14.2, "H": 3.1}}, "ground_state": {"method": "r²SCAN+rVV10", "program": "our DFT code", "energy_above_hull_meV_per_atom": 77, "magnetic_order": "none"}, "notes_on_the_results": {"notes": ["The remaining notes are on the crystal's structure and ground state.", "The crystal's relaxation moved far from the starting structure.", "Its volume ends 5% smaller than in the measured structure from which it began."]}, "run_times": {"this_property": ["Our DFT code, r²SCAN+rVV10 single point with Bader charges (75 atoms, 60 k-points): 62 s on 16 vCPUs (AMD EPYC)."]}}